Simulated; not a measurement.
{"property": "binding energies and charge levels of a defect pair", "host": "zinc-blende GaAs", "formula": "GaAs", "space_group": "F-43m", "defect": "Mg on a site of Ga next to Mg on a site of Ga", "symbol": "Mg_Ga–Mg_Ga", "method": "The defects' values and the gaps are calculated by DFT, and not measured. The main ones are the hybrid HSE06's, with r²SCAN's beside them where those were obtained. The program is the DFT code, a plane-wave PAW code, at 420 eV, with one mean-value k-point in each supercell. In every functional the cell is held at r²SCAN's lattice, and the host's sites and the distances between them are r²SCAN's. At each charge r²SCAN relaxed many starts in the small cell (sites, bonds made or broken, spins and random moves), and the best of those in the main cell. HSE06 then relaxed the best few at the charges that might be stable, with further starts where a carrier might settle on one atom. In the main cell the lowest states' energies add r²SCAN's change from that k-point to a 2×2×2 mesh. Charged cells have Kumagai and Oba's correction (Phys. Rev. B 89, 195205), by our own code, with the static permittivity. Band edges are the perfect crystal's in the same functional, a hybrid's from a coarse mesh plus r²SCAN's change to a fine one, and they aren't shifted to the measured gap. As a check of the size, r²SCAN's lowest structures were relaxed again in the large cell. There is no spin–orbit coupling, dispersion term or vibrational energy. Each run's spin is collinear and fixed. Open shells with no net spin were tried only on dangling bonds in a covalent crystal, or where some moments had turned over by themselves. Holes on separate anions were mostly tried only with parallel spins, so their net spin is undecided.", "known_error": "Against 60 measured levels of pairs, most of them in Si and none a deep one in an oxide, this method's HSE06 missed by 0.09 eV on average and by at most 0.42, so close levels or spins may be in the wrong order, and 14 of the 60 came out metastable or at or beyond a band's edge. Against 18 measured binding energies HSE06 missed by 0.21 eV on average and by at most 0.74, nearly always binding too strongly. Other functionals' values weren't checked against measurements. Levels in wide-gap oxides and nitrides are probably less sure, since they move with the share of exact exchange. The large cell moved about 95% of r²SCAN's levels and bindings by 0.09 eV or less, though it tends to move a layered host's further. Searching 61 defects again, with three times the random moves, found a lower state in HSE06 for 5 of them, by 0.2 to 0.5 eV, and at 7 of 183 stable charges.", "definitions": "The two parts are nearest neighbours of their kinds of site, and an interstitial lies beside its partner or on an atom beside it. A binding energy is the separate parts' energy less the pair's, so it's positive where they attract. At a fixed charge the parts share it in the cheapest way that their counted states allow, which may leave a hole (h⁺) or an electron (e⁻) to the crystal. At a given Fermi level each has its own stable charge, and electrons come and go at that level. A neutral defect is the lowest of its neutral state and its charged ones with their carriers given to the crystal, at the band's edge or self-trapped. Each charge has the lowest sites, shape and spin that were found for it, so a level may join states on unlike sites. Levels are thermodynamic. Stable charges, structures and unlabelled values are HSE06's. A level at or just beyond an edge is of a localised state, and may lie inside the real gap, above all where HSE06's is too narrow. Another functional's values are for the same charges, from its own valence band, and may lie outside its own gap. They're left out where no such state was obtained in it, or its lowest isn't counted. A state isn't counted if a carrier has over 30% of its weight spread on the far half of the atoms, so shallow, hydrogen-like levels are missing, and such a donor or acceptor shows as charged across the gap. Nor is one in which the host breaks down at an extreme charge, by joining its anions with more holes than the parts bring or by further atoms leaving their sites, though most that have a milder charge's shape do count, as do most pairs with v_O at +2. Such states weren't searched in full. A state's energy is its cell's less the perfect cell's, with its electrons exchanged at the valence band's top and no reservoir for its atoms. Its nearest atoms are in Å from its middle. An atom's moment is the spin in its share of the cell, which can be a neighbour's dangling bond's. A small v is a vacancy.", "notes_with_values_in_HSE06_unless_they_name_another_method": [], "band_gap_eV": {"HSE06": 1.35, "r2SCAN": 0.96}, "binding_energies": {"at_fixed_charge": [{"reaction": "Mg_Ga(-1) + Mg_Ga(-1) → Mg_Ga–Mg_Ga(-2)", "binding_eV": {"HSE06": -0.28, "r2SCAN": -0.28, "r2SCAN_in_the_large_cell": -0.27}}], "by_fermi_level_in_HSE06": [{"fermi_level": "the valence band's top", "reaction": "Mg_Ga(-1) + Mg_Ga(-1) → Mg_Ga–Mg_Ga(-2)", "binding_eV": {"HSE06": -0.28}}, {"fermi_level": "mid-gap", "reaction": "Mg_Ga(-1) + Mg_Ga(-1) → Mg_Ga–Mg_Ga(-2)", "binding_eV": {"HSE06": -0.28}}, {"fermi_level": "the conduction band's bottom", "reaction": "Mg_Ga(-1) + Mg_Ga(-1) → Mg_Ga–Mg_Ga(-2)", "binding_eV": {"HSE06": -0.28}}], "between_neutral_defects_in_HSE06": {"binding_eV": {"HSE06": -0.28}, "with_their_carriers_in_the_crystal": ["Mg_Ga–Mg_Ga(-2)", "Mg_Ga(-1)"]}, "further_apart_in_r2SCAN": {"charge": -2, "about": "Some pairings beyond nearest neighbours, on the nearest pair's kinds of site, each relaxed once at its spin, with no search. A negative energy means that it's bound more strongly.", "pairings": [{"sites_apart_Å": 5.67, "energy_above_the_nearest_pair_eV": {"r2SCAN": -0.09}}]}}, "stable_charges_in_HSE06": [-2], "charge_transition_levels": [], "parts_alone": {"Mg_Ga": {"stable_charges_in_HSE06": [-1], "charge_transition_levels": []}}, "states": [{"method": "HSE06, with r²SCAN's change to the finer mesh in its energy", "charge": -2, "stable_for_fermi_levels_eV": [0.0, 1.35], "net_spin_μB": 0, "structure": "One Mg lies on a 4-fold site of Ga, with 4 As at 2.50 to 2.55 Å. One Mg lies on a 4-fold site of Ga, with 4 As at 2.50 to 2.55 Å. Those two atoms are 3.98 Å apart.", "energy_eV": {"HSE06": 3720.657}, "of_which_Kumagai_Oba_correction_eV": 0.392, "nearest_atoms": ["Mg -1.41 1.41 0.00", "Mg 1.41 -1.41 0.00", "As 0.00 0.00 -1.52", "As 2.88 -2.88 -1.44", "As -2.89 2.89 -1.44", "As 0.05 2.87 1.49", "As -0.06 -2.86 1.48", "As -2.87 -0.06 1.49", "As 2.86 0.06 1.49"]}], "search": {"charges_tried": [-4, -3, -2, -1, 0], "r2SCAN_relaxations_in_the_small_cell": 179, "r2SCAN_relaxations_in_the_main_cell": 5, "HSE06_relaxations": 1}, "host_crystal": {"lattice": "relaxed in r²SCAN", "primitive_cell_Å": ["2.8335 -2.8335 0.0000", "-2.8335 0.0000 -2.8333", "2.8335 2.8335 0.0000"], "atoms_Å": ["Ga 0.0000 0.0000 0.0000", "As 1.4167 -1.4167 -1.4167"], "static_permittivity_in_r2SCAN_xx_yy_zz": [13.6, 13.6, 13.6], "supercells": {"small": {"atoms": 64, "nearest_image_Å": 11.3}, "main": {"atoms": 216, "nearest_image_Å": 17.0, "matrix": [[3, 6, 3], [3, 0, 3], [3, 0, -3]], "k_point": [0.23, -0.23, -0.25]}, "large": {"atoms": 440, "nearest_image_Å": 23.7}}}, "run_times": ["search of many r²SCAN relaxations, four at a time, in the small cell, 7 runs (64 atoms): 618 to 1,858 s each on 16 vCPUs (AMD EPYC).", "r²SCAN relaxation, in the main cell: 72 s on 32 vCPUs (AMD EPYC).", "r²SCAN relaxation, in the main cell, 6 runs: 6 to 11 s each on one H100.", "HSE06 band edges, in the primitive cell (2 atoms): 15 s on 32 vCPUs (AMD EPYC).", "r²SCAN band edges, in the primitive cell, 2 runs (2 atoms): 6 to 25 s each on 32 vCPUs (AMD EPYC).", "HSE06 relaxation, in the main cell, 2 runs: 16 to 19 s each on one H100.", "r²SCAN single point, in the main cell on 2×2×2 k-points: 273 s on 32 vCPUs (AMD EPYC).", "r²SCAN single point, in the main cell on 2×2×2 k-points, 3 runs: 11 s each on one H100.", "r²SCAN single point, in the main cell: 5 s on one H100.", "r²SCAN relaxation, in the large cell, 2 runs: 14 to 17 s each on one H100."]}